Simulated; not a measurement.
{"formula": "SnP2S6", "space_group": "R3", "property": "Bader charges", "method": {"name": "r²SCAN+rVV10, with Bader's analysis of the density", "program": "our DFT code", "known_error": "In our tests on over 100 crystals, our DFT code's and VASP's mean charges of an element differed by 0.01 e in the median, and by about 0.3 e at most, in perchlorates, where our DFT code's match a calculation with all the electrons."}, "notes": ["A Bader charge is not an oxidation state: in a salt it's usually smaller, and in an alloy it also counts how the atoms share the space.", "Our own script averages the atoms' charges, and gives any maximum of the density on a bond between two like atoms of a non-metal or metalloid to those atoms.", "The values leave out spin–orbit coupling.", "The remaining notes are on the crystal's structure and ground state.", "The gap in r²SCAN+rVV10 is typically 20 to 30% too narrow, by our tests."], "structure": {"cell": {"a": 6.017, "c": 19.484}, "sites": [["Sn", "3a", 0, 0, 0], ["P", "3a", 0, 0, 0.2757], ["P", "3a", 0, 0, 0.3896], ["S", "9b", 0.0122, 0.3393, 0.0845], ["S", "9b", 0.0132, 0.676, 0.9148]], "relaxed_in": "r²SCAN+rVV10", "starting_structure": "a calculated one from the Materials Project"}, "values": {"mean_charges_e": {"Sn": 1.65, "P": 1.31, "S": -0.71}, "mean_basin_volumes_Å3": {"Sn": 15.3, "P": 11.0, "S": 27.7}}, "ground_state": {"method": "r²SCAN+rVV10", "program": "our DFT code", "energy_above_hull_meV_per_atom": 0, "magnetic_order": "none"}, "run_times": {"this_property": ["Our DFT code, r²SCAN+rVV10 single point with Bader charges (9 atoms, 200 k-points): 16 s on 4 vCPUs (AMD EPYC)."]}}